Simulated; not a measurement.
{"formula": "HgCd4Te5", "space_group": "R3m", "property": "Seebeck coefficient against doping and temperature", "of": {"carriers": "electrons"}, "method": {"name": "Boltzmann equation at a constant relaxation time, on r²SCAN's bands with spin–orbit coupling and without rVV10", "program": "The DFT code and BoltzTraP2 26.3.1", "known_error": "In our tests on 18 doped crystals with gaps under 1 eV in r²SCAN, it missed 76 measured coefficients by 24 μV/K in the median, and nine in ten by under 100. Our checks add no k-points between the lines that a note describes, so a value can occasionally be off by several times what they show, above all where many bands cross near an edge, as in a supercell."}, "notes": ["The undoped values hang on the gap, and the coefficient above all on the assumption that electrons and holes have the same relaxation time. At 300 K they hold only for a perfect crystal, since a real one's defects can outnumber so few carriers.", "Each mass is that of one parabolic band with as many electrons and the same conductivity or Seebeck coefficient. Those are of the electrons alone, and count the undoped crystal's own among them.", "The values without an axis are for grains of all orientations side by side.", "While one sign of carrier conducts, the coefficient depends on how the relaxation time changes with energy, and not on its length. The second set of values has scattering in proportion to the density of states, which in doped crystals missed measurements by more, nearly always falling short, and sometimes had the wrong sign.", "The highest power factor is sought among the dopings of 10¹⁷ to 10²¹ per cm³ that give the coefficient the carriers' own sign, and leave the Fermi level within 0.5 eV of the gap.", "Doping only moves the Fermi level in the static crystal's bands, which is crude at 10²¹ per cm³. Phonon drag and polarons are left out, and whether the crystal can be so doped or so heated isn't calculated.", "The remaining notes are on the crystal's structure and ground state.", "The ground state's two gaps alone don't show whether spin–orbit coupling has inverted the bands.", "Without spin–orbit coupling, a narrow gap in r²SCAN+rVV10 of a compound of Sb, Te, Hg or Tl can be too wide as well as too narrow.", "With spin–orbit coupling a gap in r²SCAN+rVV10 is usually too narrow, unless the bands are inverted, so it needn't be nearer the real one than the gap without."], "caution": "Some of these results are doubtful; see the notes after them.", "values": {"net_doping_per_cm3": [1e+18, 1e+19, 1e+20, 1e+21], "seebeck_coefficient_microvolt_per_K": {"300 K": [-146, -49, null, null], "600 K": [-235, -98, null, null], "900 K": [-223, -140, null, null]}, "seebeck_coefficient_with_scattering_by_density_of_states_microvolt_per_K": {"300 K": [-91, -8, null, null], "600 K": [-164, -28, null, null], "900 K": [-182, -57, null, null]}, "seebeck_coefficient_by_axis_microvolt_per_K": {"a": {"300 K": [-147, -51, null, null], "600 K": [-237, -102, null, null], "900 K": [-224, -148, null, null]}, "c": {"300 K": [-144, -43, null, null], "600 K": [-228, -83, null, null], "900 K": [-218, -115, null, null]}}, "conductivity_over_relaxation_time_1e18_per_ohm_m_s": {"300 K": [0.4, 2.7, null, null], "600 K": [0.34, 2.5, null, null], "900 K": [0.45, 2.2, null, null]}, "conductivity_over_relaxation_time_by_axis_1e18_per_ohm_m_s": {"a": {"300 K": [0.44, 3.0, null, null], "600 K": [0.38, 2.8, null, null], "900 K": [0.51, 2.6, null, null]}, "c": {"300 K": [0.32, 2.0, null, null], "600 K": [0.26, 1.8, null, null], "900 K": [0.32, 1.5, null, null]}}, "undoped_seebeck_coefficient_microvolt_per_K": {"300 K": -517, "600 K": -277, "900 K": -195}, "undoped_seebeck_coefficient_with_scattering_by_density_of_states_microvolt_per_K": {"300 K": -672, "600 K": -329, "900 K": -218}, "undoped_seebeck_coefficient_by_axis_microvolt_per_K": {"a": {"300 K": -467, "600 K": -261, "900 K": -190}, "c": {"300 K": -673, "600 K": -325, "900 K": -210}}, "undoped_conductivity_over_relaxation_time_1e18_per_ohm_m_s": {"300 K": 0.00037, "600 K": 0.05, "900 K": 0.31}, "undoped_conductivity_over_relaxation_time_by_axis_1e18_per_ohm_m_s": {"a": {"300 K": 0.00042, "600 K": 0.057, "900 K": 0.35}, "c": {"300 K": 0.00027, "600 K": 0.036, "900 K": 0.21}}, "undoped_carriers_of_each_sign_per_cm3": {"300 K": 730000000000000.0, "600 K": 1.2e+17, "900 K": 9.6e+17}, "fermi_level_above_the_conduction_band_bottom_eV": {"300 K": [0.05, 0.22, null, null], "600 K": [0.0, 0.2, null, null], "900 K": [-0.03, 0.16, null, null]}, "conductivity_mass_in_electron_masses": {"300 K": [0.07, 0.11, null, null], "600 K": [0.084, 0.11, null, null], "900 K": [0.1, 0.13, null, null]}, "seebeck_mass_in_electron_masses": {"300 K": [0.059, 0.077, null, null], "600 K": [0.066, 0.081, null, null], "900 K": [0.076, 0.087, null, null]}, "highest_power_factor_over_relaxation_time_1e10_W_per_m_K2_s": {"300 K": 0.86, "600 K": 2.4, "900 K": 4.4}, "doping_at_that_power_factor_per_cm3": {"300 K": 1e+18, "600 K": 5e+18, "900 K": 1e+19}, "seebeck_coefficient_at_that_power_factor_microvolt_per_K": {"300 K": -132, "600 K": -126, "900 K": -128}, "gap_of_these_bands_eV": 0.4}, "structure": {"cell": {"a": 4.61, "c": 56.435}, "sites": [["Hg", "3a", 0, 0, 0], ["Cd", "3a", 0, 0, 0.2], ["Cd", "3a", 0, 0, 0.3999], ["Cd", "3a", 0, 0, 0.5999], ["Cd", "3a", 0, 0, 0.8], ["Te", "3a", 0, 0, 0.0501], ["Te", "3a", 0, 0, 0.25], ["Te", "3a", 0, 0, 0.45], ["Te", "3a", 0, 0, 0.6499], ["Te", "3a", 0, 0, 0.85]], "relaxed_in": "r²SCAN+rVV10", "starting_structure": "a calculated one from the Alexandria database"}, "ground_state": {"method": "r²SCAN+rVV10", "program": "dft", "energy_above_hull_meV_per_atom": 2, "magnetic_order": "none"}, "notes_on_the_results": {"notes": ["The undoped crystal's own electrons and holes change the coefficient by 10 μV/K or more up to 10¹⁸ per cm³ at 900 K, and the second set's often at heavier doping and lower temperature too. Those values hang on the gap, and on giving electrons and holes the same relaxation time. r²SCAN usually makes a gap too narrow. HSE06 gives these bands a gap of 0.75 eV.", "The bands have a gap of 0.40 eV, against a gap of 0.65 eV without spin–orbit coupling.", "The sums count the calculated bands' states within 1.2 eV of the band edges, with BoltzTraP2's limit on the Fermi function's argument (fd._FD_XMAX) set to 60. For the second set, our script finds the mean squared velocity at each energy in bins of 0.005 meV, on up to eight randomly shifted k-meshes.", "BoltzTraP2 interpolated the bands from 179 k-points that symmetry leaves distinct, and misses further points near the edges by about 1 meV. The crystal's lattice planes lie up to 18.8 Å apart, so each k-point near a band edge was put on a line of 16 across the zone, at right angles to those planes. As a check, the sums were repeated with lines of half as many, and with a Fourier series that is smoother from one line to the next, each time with other random shifts. That changes the given tables of Seebeck coefficients and conductivities by 1% or less, with a coefficient's size taken as at least 86 μV/K and at most 500.", "A null Seebeck coefficient at one doping is where the Fermi level would lie over 0.5 eV beyond the gap, which wasn't calculated."]}, "run_times": {"this_property": ["r²SCAN single point, 2 runs (10 atoms): 9 s (25 k-points) and 20 s (128 k-points) on 4 vCPUs (AMD EPYC).", "r²SCAN single point with band energies (10 atoms, 100 k-points, bands at 58 k-points): 12 s on 16 vCPUs (AMD EPYC).", "r²SCAN single point with band energies (10 atoms, 100 k-points, bands at 7 k-points): 15 s on 4 vCPUs (AMD EPYC).", "r²SCAN+SOC single point with band energies, 5 runs (10 atoms, 64 k-points): from 22 s (bands at 10 k-points) to 82 s (bands at 134 k-points) on 16 vCPUs, summing to 3.6 min.", "BoltzTraP2, band interpolation and Boltzmann transport, 3 runs (10 atoms, 22 bands): from 25 s to 54 s (both of those: 179 irreducible k-points) on 4 vCPUs (AMD EPYC), summing to 1.9 min.", "Together these used 72 vCPU-minutes."]}}